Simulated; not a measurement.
{"title": "an adsorbed RuF₄ taking F from the terrace, and leaving as RuF₅, on Ru(0001) with 1 F on the cell's terrace", "sort": "a metal adatom's uptake of a ligand, and its desorption", "process": "chemical etching, by neutral molecules or atoms in a vacuum, with no ions, light or solvent", "equation": "*RuF₄ + *F → RuF₅(g)", "notation": "A star marks an atom or group that is bound to the metal, and (g) one molecule in the gas. The adatom is written with every ligand that touches it, whether or not that also touches the terrace.", "surface": "Ru(0001), with one Ru adatom as *RuF₄, and 1 further F on the terrace in each cell (1.0 per nm²). A learned potential relaxed 240 arrangements, and DFT 3 of the lowest that have just those ligands on the adatom, a further F near it and a whole terrace. The lowest that kept those ligands and the terrace in DFT began the search for paths. But the energies count from a form that r²SCAN+rVV10 puts about 0.05 eV lower. It came from a later check, which compared the minima that DFT had already met with any new ones that a learned potential proposed and DFT relaxed, with the further F at any distance. Another may be lower still.", "series": [{"series": "A metal's adatom takes a ligand from the terrace and desorbs (the element that it takes: F; the atoms of that element that it already has: 4; its other ligands, which are O atoms: 0; the atoms of that element on the cell's terrace: 1)", "what_changes": "the metal and its face", "here": "Ru on Ru(0001)"}, {"series": "A metal's adatom takes a ligand from the terrace and desorbs (the metal and its face: Ru on Ru(0001); the element that it takes: F; its other ligands, which are O atoms: 0; the atoms of that element on the cell's terrace: 1)", "what_changes": "the atoms of that element that it already has", "here": 4}, {"series": "A metal's adatom takes a ligand from the terrace and desorbs (the metal and its face: Ru on Ru(0001); the element that it takes: F; the atoms of that element that it already has: 4; its other ligands, which are O atoms: 0)", "what_changes": "the atoms of that element on the cell's terrace", "here": 1}], "method": {"slab": "The slab was cut from the bulk crystal, with 4 atomic layers. The lowest 2 are held at the bulk's places. For this record DFT relaxed all but the 32 held atoms of the slab's 70 (Ru₆₅F₅), in a periodic cell of 10.79 by 10.79 Å at 120° (1.01 nm²) that is 22.5 Å high.", "dft": "Plane-wave PAW DFT, with a cutoff of 570 eV (around which the plane waves fade out), a 3×3 mesh of k-points shifted from Γ by 0.5 and 0.5 of a step, Gaussian smearing of 0.2 eV and a dipole correction. Each gas is one molecule in a box, at the same cutoff. Structures were converged on r²SCAN+rVV10's own forces, to 0.03 eV/Å unless a doubt says otherwise, by our optimiser, in which a learned potential only chooses the next point. Each energy is then a single point with a search for lower electronic states, magnetic ones included. The values in rev-vdW-DF2 and RPBE are such single points on r²SCAN+rVV10's structures, and not those methods' own minima or saddles. RPBE has no dispersion term, so can put a state that dispersion binds, as it does a large adsorbed molecule, far too high.", "search": "Paths were searched with the potential PET-MAD (PET-MAD-S 1.6, learned from r²SCAN without spin), with D3(BJ) added. From 2 choices of reacting atoms it relaxed 108 poses with the bonds half made, tried to climb from 3 of them to saddles, and drove the bonds from 10 other starts, and found 13 paths, repeats included. The choices were of these sorts: with F pulled along the terrace; with F pulled off the terrace. 2 of the lowest paths were then tried in DFT. The record gives the lowest, preferring those without side reactions. Each saddle has a negative curvature in DFT, and was followed down on both sides. A lower path, or another reaction altogether, may exist. Beside those counts, a second search from 20 new starts, with another learned potential, offered DFT one further path. A further search with the first potential set a terrace's F down all around the group, and pulled it in from 3 places where it came to rest. That gave no path, or none that looked clearly better, for DFT to follow.", "zero_point_terms": "They are harmonic, from the vibrations of 10 atoms at and around the reacting bonds, with all the others held.", "warnings": "The optimiser's points go through the program's interface for dynamics, which can warn of a trajectory's energy whenever the search jumps to an unrelated structure. A real change of electronic state at a given structure shows against its single point, and is then listed as a doubt."}, "known_errors": ["This sort of step hasn't been checked against measurements. In a related check of 14 measured bonds of H, O, Cl and I atoms to metals, r²SCAN+rVV10 overbound by a mean 12% (28% in the four with a halogen), where RPBE erred by 5%.", "In 25 such steps whose site and path were searched again, from other seeds and harder, the barrier moved by a mean 0.09 eV (16%). It fell by 0.1 to 0.2 eV in four, and rose by 0.1 to 0.5 eV in six. ", "Energies are electronic ones, extrapolated to no smearing, with no zero-point, thermal or entropy terms and no spin–orbit coupling. They hold for this slab and coverage, and the slab's size wasn't varied for this case.", "The adatom stands for one that a step edge, an ion or earlier etching has supplied, and the cost of making it isn't included. Real metals often etch through a thicker reacted layer, or as dimers and trimers, which weren't calculated."], "doubts": ["The leaving molecule has an open shell, for which semilocal DFT without spin–orbit coupling is less sure. That bears only on the energies to the gas.", "Some of these results are doubtful; see the notes after them."], "reacting_bonds": {"mechanism_searched": "The adatom binds one more F, which may also stay bound to the terrace. The path ends at the adsorbed RuF₅, if that has a minimum, and the desorption is then given only as an energy.", "bonds_to_form": ["Ru65–F70"], "bonds_free_to_break_or_stay": ["Ru64–F70", "Ru61–F70", "Ru49–F70"]}, "outcome": "One saddle was found on the path. The step's largest rise is from the surface before the step to the products apart. Another ligand's bond also changes on the way, so the path isn't that of this uptake alone. The barrier counts from before a move of 2.7 Å to the path's start, whose own saddle wasn't located. At the path's end the new ligand is on 1 terrace atom.", "values": [{"quantity": "barrier, on a path with further reactions", "definition": "The energy of the saddle less that of the surface before the step. The path itself starts 0.06 eV above the latter, and no barrier between those two was calculated.", "eV": {"r²SCAN+rVV10": 0.78, "rev-vdW-DF2": 0.87, "RPBE": 0.89}, "agreement": "The slab's 2 methods with dispersion span 0.09 eV, or 12% of r²SCAN+rVV10's value.", "zero_point_term_to_add_eV": {"r²SCAN+rVV10": 0.01}}, {"quantity": "reverse barrier, with further reactions", "definition": "The energy of the saddle less that of the path's end. It isn't that of the equation as written, since other bonds have changed too (in the path's end, Ru65–F67 parted).", "eV": {"r²SCAN+rVV10": 0.75, "rev-vdW-DF2": 0.77, "RPBE": 0.85}, "agreement": "The slab's 2 methods with dispersion span 0.02 eV, or 3% of r²SCAN+rVV10's value.", "zero_point_term_to_add_eV": {"r²SCAN+rVV10": 0.01}}, {"quantity": "largest rise", "definition": "Each method's own largest rise from one state to a later one, between the reactants and the products, among the states that it calculated. In r²SCAN+rVV10 it's from the surface before the step to the products apart.", "eV": {"r²SCAN+rVV10": 5.28, "rev-vdW-DF2": 4.75, "RPBE": 2.98}, "agreement": "The slab's 2 methods with dispersion span 0.53 eV, or 10% of r²SCAN+rVV10's value.", "zero_point_term_to_add_eV": {"r²SCAN+rVV10": 0.02}}, {"quantity": "reaction energy", "definition": "The energy of the products apart less that of the surface before the step. It's negative where the step releases energy. The surface after was relaxed from this path's end, and may not be in its lowest form.", "eV": {"r²SCAN+rVV10": 5.28, "rev-vdW-DF2": 4.75, "RPBE": 2.98}, "agreement": "The slab's 2 methods with dispersion agree on the sign, and span 0.53 eV, or 10% of r²SCAN+rVV10's value. RPBE, without dispersion, has the same sign as r²SCAN+rVV10.", "zero_point_term_to_add_eV": {"r²SCAN+rVV10": 0.02}}, {"quantity": "reaction energy before anything leaves, with further reactions", "definition": "The energy of the path's end less that of the surface before the step. The path's end may not be the adsorbed product's lowest form. It isn't that of the equation as written, since other bonds have changed too (in the path's end, Ru65–F67 parted).", "eV": {"r²SCAN+rVV10": 0.03, "rev-vdW-DF2": 0.1, "RPBE": 0.04}, "agreement": "The slab's 2 methods with dispersion agree on the sign, and span 0.07 eV.", "zero_point_term_to_add_eV": {"r²SCAN+rVV10": 0.0}}, {"quantity": "desorption energy of what leaves, with further reactions", "definition": "The energy of the products apart less that of the path's end. It includes the surface's relaxation afterwards, and no barrier to it was searched for. The path's end may not be the adsorbed product's lowest form. It isn't that of the equation as written, since other bonds have changed too (in the path's end, Ru65–F67 parted).", "eV": {"r²SCAN+rVV10": 5.24, "rev-vdW-DF2": 4.65, "RPBE": 2.94}, "agreement": "The slab's 2 methods with dispersion agree on the sign, and span 0.59 eV, or 11% of r²SCAN+rVV10's value. RPBE, without dispersion, has the same sign as r²SCAN+rVV10.", "zero_point_term_to_add_eV": {"r²SCAN+rVV10": 0.02}}, {"quantity": "reaction energy to the lowest adsorbed product found", "definition": "The energy of the lowest adsorbed product of a separate search, to which no path was calculated, less that of the surface before the step. In it the adatom is on 3 terrace atoms, and has F at 1.87 Å (clear of the terrace), F at 2.00 Å (on 1 terrace atom), F at 2.00 Å (on 1 terrace atom), F at 2.01 Å (on 1 terrace atom) and F at 2.06 Å (on 1 terrace atom).", "eV": {"r²SCAN+rVV10": 0.44, "rev-vdW-DF2": 0.4, "RPBE": 0.27}, "agreement": "The slab's 2 methods with dispersion agree on the sign, and span 0.04 eV, or 9% of r²SCAN+rVV10's value. RPBE, without dispersion, has the same sign as r²SCAN+rVV10."}, {"quantity": "desorption energy from the lowest adsorbed product found", "definition": "The energy of the products apart less that of this adsorbed product. No barrier to it was searched for.", "eV": {"r²SCAN+rVV10": 4.84, "rev-vdW-DF2": 4.36, "RPBE": 2.71}, "agreement": "The slab's 2 methods with dispersion agree on the sign, and span 0.48 eV, or 10% of r²SCAN+rVV10's value. RPBE, without dispersion, has the same sign as r²SCAN+rVV10."}], "notes": ["In rev-vdW-DF2 the atoms' moments differ much from r²SCAN+rVV10's in the surface before the step.", "In RPBE the atoms' moments differ much from r²SCAN+rVV10's in the surface before the step."], "states": {"about": "All of these are r²SCAN+rVV10's, unless a key names another method. An atom's number is its place in the cell, and a bonded neighbour is any atom within about 1.3 times the sum of the covalent radii, which at a saddle can be a mere contact. Energies count from the surface before the step, with any arriving gas far away. An imaginary wavenumber is from DFT's curvature along a direction that the optimiser's model gave, so its size is a lower limit. Atoms' moments are Hirshfeld's. Where a molecule has no bound empty level, its LUMO is a state of its box. A d band's centre is taken from 10 eV below the Fermi level to 5 eV above. The dipole is the whole cell's, and is positive where its positive end is on top.", "in_order": [{"state": "the surface before the step", "is": "a minimum", "energy_eV": 0.0, "lengths_Å": {"Ru65–F70": 5.6, "Ru64–F70": 3.51, "Ru61–F70": 4.45, "Ru49–F70": 2.25}, "bonded_neighbours_Å": {"Ru49": "F70 2.25, 9 Ru at 2.57 to 2.72", "Ru61": "9 Ru at 2.56 to 2.75", "Ru64": "F67 2.17, 9 Ru at 2.59 to 2.75", "Ru65": "F69 2.04, F66 2.04, F67 2.04, F68 2.05, Ru59 2.22", "F70": "Ru52 2.23, Ru53 2.24, Ru49 2.25"}, "bader_charges_e": {"Ru49": 0.15, "Ru61": -0.02, "Ru64": 0.2, "Ru65": 1.21, "F70": -0.66}, "moments_muB": {"cell": 0.85, "Ru49": -0.03, "Ru61": 0.01, "Ru64": -0.01, "Ru65": 0.61, "F70": 0.0}, "work_function_eV": 5.45, "d_band_centres_from_the_fermi_level_eV": {"Ru49": -1.7, "Ru61": -1.68, "Ru64": -1.67, "Ru65": -1.2}, "dipole_e_Å": -0.18}, {"state": "the path's start", "is": "a minimum", "energy_eV": 0.06, "lengths_Å": {"Ru65–F70": 4.2, "Ru64–F70": 2.27, "Ru61–F70": 2.24, "Ru49–F70": 2.22}, "other_bonds_since_the_reactants": "Ru55–F68 and Ru63–F67 formed, and Ru52–F70, Ru53–F70, Ru54–F68 and Ru64–F67 parted"}, {"state": "the saddle", "is": "a saddle", "energy_eV": 0.78, "lengths_Å": {"Ru65–F70": 2.33, "Ru64–F70": 2.01, "Ru61–F70": 3.51, "Ru49–F70": 3.61}, "angles_deg": {"Ru64–F70–Ru65": 104, "Ru61–F70–Ru65": 122, "Ru49–F70–Ru65": 151}, "imaginary_wavenumber_per_cm": 168, "bonded_neighbours_Å": {"Ru49": "9 Ru at 2.55 to 2.71", "Ru61": "9 Ru at 2.55 to 2.74", "Ru64": "F70 2.01, 9 Ru at 2.57 to 2.73", "Ru65": "F68 1.98, F69 2.02, F66 2.02, F67 2.33, F70 2.33, Ru59 2.30", "F70": "Ru64 2.01, Ru65 2.33"}, "bader_charges_e": {"Ru49": -0.03, "Ru61": -0.01, "Ru64": 0.28, "Ru65": 1.37, "F70": -0.64}, "moments_muB": {"cell": 1.76, "Ru49": -0.01, "Ru61": 0.01, "Ru64": -0.02, "Ru65": 1.29, "F70": 0.04}, "work_function_eV": 5.5, "dipole_e_Å": -0.2, "other_bonds_since_the_reactants": "Ru63–F67 formed, and Ru52–F70, Ru53–F70 and Ru64–F67 parted"}, {"state": "the path's end", "is": "a minimum", "energy_eV": 0.03, "lengths_Å": {"Ru65–F70": 1.99, "Ru64–F70": 2.27, "Ru61–F70": 4.07, "Ru49–F70": 4.08}, "bonded_neighbours_Å": {"Ru49": "9 Ru at 2.56 to 2.70", "Ru61": "9 Ru at 2.56 to 2.74", "Ru64": "F70 2.27, 9 Ru at 2.59 to 2.74", "Ru65": "F70 1.99, F68 1.99, F69 1.99, F66 1.99, Ru59 2.30", "F70": "Ru65 1.99, Ru64 2.27"}, "bader_charges_e": {"Ru49": -0.03, "Ru61": -0.03, "Ru64": 0.15, "Ru65": 1.37, "F70": -0.66}, "moments_muB": {"cell": 1.84, "Ru49": -0.02, "Ru61": 0.01, "Ru64": -0.01, "Ru65": 1.29, "F70": 0.05}, "work_function_eV": 5.41, "dipole_e_Å": -0.15, "other_bonds_since_the_reactants": "Ru51–F67, Ru62–F67 and Ru63–F67 formed, and Ru52–F70, Ru53–F70, Ru64–F67 and Ru65–F67 parted"}, {"state": "the surface after the step", "is": "a minimum", "bonded_neighbours_Å": {"Ru49": "9 Ru at 2.57 to 2.70", "Ru61": "9 Ru at 2.57 to 2.70", "Ru64": "9 Ru at 2.57 to 2.70"}, "bader_charges_e": {"Ru49": -0.06, "Ru61": -0.06, "Ru64": -0.06}, "work_function_eV": 5.15, "dipole_e_Å": 0.02}, {"state": "the leaving gas", "is": "a molecule of RuF₅", "lengths_Å": {"Ru65–F70": 1.84}, "bonded_neighbours_Å": {"Ru65": "F66 1.80, F69 1.84, F70 1.84, F67 1.84, F68 1.84", "F70": "Ru65 1.84"}, "bader_charges_e": {"Ru65": 2.45, "F70": -0.51}, "moments_muB": {"molecule": 3.0, "Ru65": 2.02, "F67": 0.2, "F68": 0.2, "F69": 0.2}, "homo_lumo_gap_eV": {"r²SCAN+rVV10": 2.1}}]}, "structures": {"about": "Positions in Å of the reacting groups and the atoms that hold them, with the vacuum along +z. The minima and saddles are r²SCAN+rVV10's. The slab is periodic in its plane, so two bonded atoms may be printed a cell apart.", "the path's start": "Ru49 6.73 10.11 12.30; Ru51 9.44 5.45 12.31; Ru54 2.68 3.10 12.28; Ru55 1.34 5.42 12.34; Ru58 5.37 3.10 12.35; Ru59 4.04 5.45 12.21; Ru60 2.70 7.78 12.35; Ru61 4.06 10.14 12.31; Ru62 8.11 3.11 12.32; Ru63 6.74 5.47 12.35; Ru64 5.41 7.83 12.26; Ru65 4.05 5.44 14.43; F66 4.73 3.52 14.39; F67 6.06 5.81 14.39; F68 2.06 5.02 14.39; F69 3.31 7.34 14.37; F70 5.41 9.37 13.93", "the saddle": "Ru49 6.75 10.13 12.30; Ru51 9.45 5.45 12.30; Ru54 2.66 3.12 12.31; Ru55 1.33 5.42 12.31; Ru58 5.37 3.11 12.35; Ru59 4.06 5.46 12.18; Ru60 2.67 7.77 12.35; Ru61 4.03 10.15 12.31; Ru62 8.11 3.09 12.31; Ru63 6.76 5.45 12.31; Ru64 5.40 7.81 12.31; Ru65 4.11 5.49 14.48; F66 4.85 3.61 14.41; F67 6.44 5.45 14.30; F68 2.41 4.50 14.40; F69 2.85 7.07 14.41; F70 5.24 7.53 14.29", "the path's end": "Ru49 6.74 10.13 12.31; Ru51 9.42 5.45 12.30; Ru54 2.66 3.13 12.34; Ru55 1.33 5.45 12.28; Ru58 5.39 3.13 12.35; Ru59 4.03 5.45 12.19; Ru60 2.67 7.77 12.35; Ru61 4.05 10.14 12.32; Ru62 8.11 3.13 12.31; Ru63 6.78 5.45 12.26; Ru64 5.41 7.78 12.35; Ru65 4.03 5.48 14.49; F66 5.30 3.94 14.43; F67 8.12 4.66 13.93; F68 2.65 4.05 14.44; F69 2.71 6.96 14.45; F70 5.37 6.94 14.45"}, "notes_on_the_results": {"doubts": ["By the path's end, Ru65–F67 parted too. The equation doesn't show that, and the energies include it."]}, "run_times": ["search for an adatom's site with the learned potential PET-MAD and D3(BJ), 2 runs (70 atoms): 444 to 821 s each on 16 vCPUs (AMD EPYC, Intel Xeon).", "r²SCAN+rVV10 relaxation, with the learned potential PET-MAD choosing the steps, 9 runs (64 to 70 atoms): 248 to 1,427 s each on 16 vCPUs (AMD EPYC, AMD EPYC 9755, Intel Xeon).", "r²SCAN+rVV10 single point, with a search for lower electronic states, 12 runs (64 to 70 atoms): 829 to 2,022 s each on 16 vCPUs (AMD EPYC, AMD EPYC 9755, Intel Xeon, Intel Xeon 6975P-C).", "r²SCAN+rVV10 relaxations of a molecule in the DFT code, from several shapes and spins (6 atoms): 813 s on 8 vCPUs (AMD EPYC).", "search for the step's paths with the learned potential PET-MAD and D3(BJ) (70 atoms): 1,639 s on 16 vCPUs (AMD EPYC).", "starts for a second search with the learned potential PET-MAD and D3(BJ) (70 atoms): 519 s on 8 vCPUs (AMD EPYC).", "searches for saddles and their ends with a learned potential, and not DFT (70 atoms): 40 s on one shared H100.", "single points on a second search's paths with the learned potential PET-MAD and D3(BJ) (70 atoms): 85 s on 4 vCPUs (AMD EPYC).", "r²SCAN+rVV10 search for saddles and their ends in the DFT code, with the learned potential PET-MAD choosing the steps (70 atoms): 43,450 s on 16 vCPUs (AMD EPYC).", "r²SCAN+rVV10 relaxation of a molecule in the DFT code, with the learned potential PET-MAD choosing the steps, 2 runs (6 atoms): 88 to 464 s each on 8 vCPUs (AMD EPYC, Intel Xeon).", "r²SCAN+rVV10 single point of a molecule in the DFT code, with a search for lower electronic states, 2 runs (6 atoms): 28 to 73 s each on 8 vCPUs (AMD EPYC, Intel Xeon).", "rev-vdW-DF2 single point of a molecule in the DFT code, with a search for lower electronic states (6 atoms): 63 s on 8 vCPUs (AMD EPYC).", "RPBE single point of a molecule in the DFT code, with a search for lower electronic states (6 atoms): 35 s on 8 vCPUs (AMD EPYC).", "rev-vdW-DF2 single point, with a search for lower electronic states, 2 runs (70 atoms): 564 to 637 s each on 16 vCPUs (AMD EPYC 9755).", "RPBE single point, with a search for lower electronic states, 2 runs (70 atoms): 564 to 574 s each on 16 vCPUs (AMD EPYC 9755).", "rev-vdW-DF2 single points on 3 structures in the DFT code, with a search for lower electronic states (70 atoms): 1,687 s on 16 vCPUs (Intel Xeon).", "RPBE single points on 3 structures in the DFT code, with a search for lower electronic states (70 atoms): 1,096 s on 16 vCPUs (Intel Xeon).", "r²SCAN+rVV10 force constants by finite differences in the DFT code, 4 runs (64 to 70 atoms): 676 to 7,128 s each on 16 vCPUs (AMD EPYC, AMD EPYC 9755, Intel Xeon).", "r²SCAN+rVV10 force constants by finite differences in the DFT code (6 atoms): 467 s on 8 vCPUs (AMD EPYC).", "search for paths from an adatom's other sides with the learned potential PET-MAD and D3(BJ) (70 atoms): 356 s on 16 vCPUs (Intel Xeon)."]}